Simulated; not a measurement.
{"step": "Mo(NH3)(PF3)2* → Mo(NH3)(PF3)* + PF3*", "face": "β-Mo₂N(001)", "about": "Part of a network of reactions for the thermal atomic layer deposition of Mo2N on itself. The slab was cut from the crystal at rev-vdW-DF2's lattice (a = 4.244, c = 7.987 Å), and is 10.3 Å thick, with its lowest 67% of atoms held and Mo and N outermost. In rev-vdW-DF2 it had the lowest surface energy of 12 endings with the film's own formula, of 8 low-index faces that aren't polar, each in its smallest cell. In rev-vdW-DF2's tests of this slab with Cl, CO and an adatom, a finer k-mesh than the energies' moved an energy of adsorption by up to 0.03 eV (1.3%), a wider cell (where the site was the same) by 0.01 eV (0.4%), and more held layers by 0.01 eV (0.6%), where the percentages are of those energies' mean size. In rev-vdW-DF2 3.5% of the bulk crystal's phonon modes are imaginary, down to 125i cm⁻¹, so it may distort, though this slab didn't. By that functional's static energies this ending would take up more N wherever the film is stable, so a lone fragment here binds to a face that would probably be partly covered. Vibrations are taken on a rigid slab, so by the reduced mass the stretch of a bond to one of its N, other than H's, can be a quarter or more too low. The film is taken to be this form of the crystal, though it may grow in another, or be amorphous.", "method": "Plane-wave PAW DFT in our DFT code. rev-vdW-DF2 made the structures and vibrations, from starts that learned potentials proposed, and r²SCAN+rVV10, optB88-vdW and RPBE are single points on those structures. optB88-vdW is close kin to rev-vdW-DF2, so their agreement shows little, and RPBE has no dispersion, so it binds large fragments too weakly. A star marks what is adsorbed. Each fragment is alone in its cell on a clean face, where a film that grows is crowded and rough. Energies are electronic, with no zero-point energy unless they say so. The slab is Mo108N54, with its lowest 108 atoms held, in a cell of 1.62 nm² by 27.5 Å, with a dipole correction. Its k-mesh is 2×2 shifted for structures and 2×2 shifted for energies, which are extrapolated from a Gaussian smearing of 0.2 eV. Each energy had a search for lower electronic states. rev-vdW-DF2's also tested for a magnet, and the other methods have spin only where it found one. Wavenumbers are with the slab held still, so by the reduced mass the stretch of a bond to one of its atoms is too low, by up to about half where that atom is much the lighter. Reactants and products are each at their lowest found, and apart, from runs that aren't among those timed here. Atoms count as bonded within 1.22 times the sum of their covalent radii plus 0.1 Å, and hollows of different stacking aren't told apart.", "search": "The learned potential PET-MAD began 18 scans and 40 guesses with the bonds half made, and refined the lowest, which it also tried at 24 other places. Another learned potential climbed from 32 copies of the lowest tops. DFT tried 4 of the lowest paths, and a lower one may exist. Moves between sites and conformers are taken to be faster than the step. One calculator jumped between all these structures, which is the likely cause of any warning on its trajectory's energy.", "known_errors": ["Against 15 barriers of small molecules on Ru, Rh, Ir and NiAl, derived from measurements (three are those of functionals that match molecular beams, one of them RPBE), the mean absolute error was 0.41 eV (46% of the mean size) in rev-vdW-DF2, 0.50 (55%) in r²SCAN+rVV10, 0.35 (39%) in optB88-vdW and 0.16 (18%) in RPBE. On average rev-vdW-DF2 put the 7 from the gas 0.56 eV (77%) too low, the 5 splittings on the surface 0.29 eV (31%) too low and the 3 recombinations 0.28 eV (22%) too high. In rev-vdW-DF2, 29 differences between them of over 0.2 eV (0.87 on average) were 58% off, and 86% had the right sign. So rev-vdW-DF2 missed our pass mark (0.2 eV and 25%, with differences under 50% off and 85% right in sign). RPBE met it. Trends between faces are barely tested. No measured case had a halogen, a precursor or a large ligand, or was on Mo or a silicide.", "In all 26 whole reactions that were checked against tabulated enthalpies (of metal halides, carbonyls and RuO₄), all four methods put the way from the gaseous precursor to the film too far uphill, by a mean 1.6 to 1.9 eV a molecule (47% to 57% of the mean size). Their spread doesn't show this error, and how it's shared among the steps is unknown.", "A random 162 steps were searched again on PET-MAD alone, about three times as hard and from another seed. In rev-vdW-DF2 its top was over 0.1 eV lower (about 14% of a typical barrier) in 24, and that much higher in 11. Only 10 of the lower ones were converged saddles that lead to the products, and those were at most 0.5 eV lower.", "As a test of the program alone, VASP made r²SCAN+rVV10 single points on the same structures for 1099 steps of smaller fragments without spin. Its barriers differed from our DFT code's by a mean 0.004 eV (0.6% of their mean size), and by at most 0.03."], "outcome": "On the lowest proposed path DFT couldn't converge this step's saddle, so the barrier is only an estimate, which may be too high or too low. The top is no stationary point: DFT relaxed it with its reacting coordinates held where PET-MAD's path was highest, and with springs on any other bond within the adsorbate that was about to part. ", "reaction_energy_eV": {"rev-vdW-DF2": 0.52, "r²SCAN+rVV10": 0.69, "optB88-vdW": 0.58, "RPBE": 0.18, "range": "0.51 eV, 104% of their mean size (0.17 eV without RPBE)", "signs": "agree"}, "in_rev-vdW-DF2": {"apart": {"Mo(NH3)(PF3)2*": "Mo to 3 Mo and 1 N; F to 1 Mo (×3); P to 1 Mo; P to 2 Mo", "Mo(NH3)(PF3)*": "Mo to 5 Mo and 1 N; P to 1 Mo", "PF3*": "F to 1 Mo; P to 2 Mo"}, "at_the_top": {"bonds_to_the_slab_Å": {"Mo1–N(s)": [2.07], "Mo1–Mo(s)": [2.35, 2.82, 3.0], "F2–Mo(s)": [2.29], "P3–Mo(s)": [3.09], "F5–Mo(s)": [2.36], "P7–Mo(s)": [2.28, 3.04], "F9–Mo(s)": [2.38]}, "own_bonds_Å": {"Mo1–P3": 2.28, "F2–P3": 1.73, "P3–F4": 1.64, "P3–F5": 1.7, "Mo1–P7": 3.13, "F6–P7": 1.65, "P7–F8": 1.63, "P7–F9": 1.73, "Mo1–N10": 2.27}, "bader_charge_e": -0.76, "bader_charges_e": {"Mo1": 0.67, "F2": -0.79, "P3": 1.64, "F4": -0.79, "F5": -0.79, "F6": -0.82, "P7": 1.59, "F8": -0.8, "F9": -0.79, "N10": -1.06}, "work_function_eV": {"clean": 4.16, "with_it": 4.0}, "d_band_centre_of_the_bonded_atoms_when_clean_eV": -0.32, "largest_move_of_a_slab_atom_Å": 0.35, "structure_Å": "Mo1 0.00 0.00 1.60; F2 -1.88 2.95 1.97; P3 -1.83 1.24 2.17; F4 -2.03 1.42 3.78; F5 -3.52 1.26 1.98; F6 0.77 -2.49 2.78; P7 2.12 -2.29 1.85; F8 3.04 -2.06 3.17; F9 2.40 -3.99 1.93; N10 0.93 0.54 3.59; H11 0.27 0.88 4.29; H12 1.60 1.29 3.40; H13 1.45 -0.24 4.00; Mo(s) 0.18 1.42 -0.27; N(s) 0.12 -0.87 -0.28; Mo(s) -2.04 -0.74 -0.21; Mo(s) 2.29 -1.02 -0.03; Mo(s) -1.95 3.45 -0.26; Mo(s) -4.06 1.37 -0.32; Mo(s) 0.17 -2.92 -0.40; Mo(s) 2.28 -4.96 -0.24"}}, "notes": ["Whatever has over nine atoms other than H is in a wider cell than the rest. Each energy is taken against its own cell's clean slab.", "Past the top further bonds part, to give Mo(NH3)(PF3)* + PF* + 2 F*, so the path doesn't end at the equation's products, and any backward rate follows only from detailed balance. ", "In rev-vdW-DF2, r²SCAN+rVV10, optB88-vdW, RPBE the top lies below the reactants or the products, so the barrier is only the rise to the higher of those."], "run_times": ["a search for a fragment's poses with the learned potential PET-MAD (175 atoms): 3,517 s on 16 vCPUs (AMD EPYC).", "a search for a step's saddles with the learned potential PET-MAD (175 atoms): 5,660 s on 16 vCPUs (Intel Xeon).", "rev-vdW-DF2 search for a saddle and its ends in our DFT code, with the learned potential PET-MAD choosing the steps, 2 runs (175 atoms): 2,246 to 20,952 s each on 16 vCPUs (AMD EPYC, Intel Xeon).", "rev-vdW-DF2 relaxation of a slab in our DFT code (162 atoms): 446 s on 16 vCPUs (Intel Xeon).", "rev-vdW-DF2 single point on a slab in our DFT code, with a search for lower electronic states, 3 runs (162 to 175 atoms): 73 to 963 s each on 16 vCPUs (AMD EPYC, Intel Xeon).", "r²SCAN+rVV10 single point on a slab in our DFT code, with a search for lower electronic states, 2 runs (162 to 175 atoms): 229 to 249 s each on 16 vCPUs (AMD EPYC).", "optB88-vdW single point on a slab in our DFT code, with a search for lower electronic states, 2 runs (162 to 175 atoms): 88 to 206 s each on 16 vCPUs (Intel Xeon).", "RPBE single point on a slab in our DFT code, with a search for lower electronic states, 2 runs (162 to 175 atoms): 68 to 86 s each on 16 vCPUs (AMD EPYC, Intel Xeon).", "searches for saddles and their ends with a learned potential, and not DFT (175 atoms): 50 s on one shared H100.", "rev-vdW-DF2 force constants of an adsorbate by finite differences in our DFT code, 3 runs (175 atoms): 1,526 to 2,130 s each on 16 vCPUs (AMD EPYC, Intel Xeon)."]}